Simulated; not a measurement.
{"formula": "Sc8NiZn2", "space_group": "C2/m", "property": "orbital make-up of the electronic states", "method": {"name": "r²SCAN, with Löwdin's projections of the states", "program": "our DFT code", "known_error": "In our tests on 61 crystals, our DFT code and VASP agreed within 0.05 eV on a centre and 1 point on a share nine times in ten, but another choice of orbitals often changes a share by 10 to 60% of itself, and typically moves a centre by 0.1 eV, or by 0.3 for an early metal's d and 0.7 for a metal's p."}, "notes": ["Our DFT code projects the states on free atoms' orbitals, made orthogonal by Löwdin's method, and our own script averages over energy, so counts and shares are approximate.", "A shell's centre is the mean energy of the middle 80% of its filled states, over all its element's atoms, and its marks are the means around their 10% and 90% points. Its count includes its share of the bonds, so a formally empty shell has one too.", "In our tests against measurement (in arXiv:1505.05245 and arXiv:2007.11150), r²SCAN put the d states of Zn and Cd 1.6 to 3.2 eV too high.", "Energies are from the Fermi level, and states are counted down to −12 eV, or −17 for Sc 3d and Zn 3d. A shell may have gaps between its marks, so its centre is a mean and needn't be a level. Weight in a distant band can pull a mark far out, and the centre too.", "Densities of states are of both spins, and are converged to about 5%, except beside narrow peaks and in dips. Those at the Fermi level are averaged over about 0.1 eV, so beside a steep edge they take in its tail.", "The rest of the states lies in shells that aren't named, such as most elements' outer s, or in no orbital, as between the atoms. Most metals' empty p shells aren't projected on, so their neighbours' counts and shares take in part of that weight.", "The d shell of Sc is wide enough to take in part of the neighbours' states, so its weight in the filled states and at the Fermi level can be too high.", "The remaining notes are on the crystal's structure and ground state.", "r²SCAN can give a metal moments that are too large, or that the real one lacks, and can choose the wrong order."], "structure": {"cell": {"a": 16.083, "b": 4.797, "c": 6.264, "beta": 109.2}, "sites": [["Sc", "4i", 0.0908, 0, 0.4412], ["Sc", "4i", 0.1599, 0, 0.9676], ["Sc", "4i", 0.3018, 0, 0.6969], ["Sc", "4i", 0.4769, 0, 0.2142], ["Ni", "2a", 0, 0, 0], ["Zn", "4i", 0.3196, 0, 0.2887]], "relaxed_in": "r²SCAN", "starting_structure": "a calculated one from the Alexandria database"}, "values": {"filled_shells": {"Sc 3d": {"electrons_per_atom": 2.0, "centre_eV": -1.37, "lower_mark_eV": -3.3, "upper_mark_eV": -0.3}, "Ni 3d": {"electrons_per_atom": 8.8, "centre_eV": -2.46, "lower_mark_eV": -3.1, "upper_mark_eV": -1.7}, "Zn 3d": {"electrons_per_atom": 9.9, "centre_eV": -7.39, "lower_mark_eV": -7.5, "upper_mark_eV": -7.3}}, "states_at_the_fermi_level_per_eV_per_atom": 0.65, "mean_states_per_eV_per_atom_in_ranges_from_the_fermi_level": {"−1.5 to 0 eV": 0.82, "−0.3 to 0 eV": 0.55, "0 to 0.3 eV": 1.04, "0 to 1.5 eV": 1.42}, "shares_at_the_fermi_level_percent": {"Sc 3d": 78, "Ni 3d": 5, "the rest": 17}, "states_at_the_fermi_level_per_eV_per_atom_of_its_element": {"Sc 3d": 0.69, "Ni 3d": 0.37, "Zn 3d": 0.016}}, "ground_state": {"method": "r²SCAN", "program": "our DFT code", "energy_above_hull_meV_per_atom": 64, "magnetic_order": "antiferromagnetic"}, "notes_on_the_results": {"notes": ["Within 1.5 eV of the Fermi level the density of states, per eV and atom and averaged over about 0.1 eV, is highest (1.68) at +0.70 eV. Within 1.5 eV of the Fermi level it is lowest (0.48) at −0.15 eV."]}, "run_times": {"this_property": ["Our DFT code, r²SCAN single point with density of states (22 atoms, 144 k-points, 770-point k-mesh for the density of states, spin-polarised): 8.1 min on 16 vCPUs (Intel Xeon)."]}}